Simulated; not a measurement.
{"formula": "K2Na4Be2O5", "space_group": "P4_2/mnm", "property": "point defect", "of": {"defect": "interstitial H"}, "method": {"name": "r²SCAN supercell at one k-point, searched from several starting structures in PBEsol, corrected for its size, and set against HSE06's band edges", "program": "VASP 6.6.1, with our DFT code for the band edges and the permittivity, and pydefect 0.10.1 for the correction"}, "notes": ["Charges from +1 to −1 were calculated, in a supercell of 104 atoms whose images lie 11.8 Å apart. There, at one mean-value k-point, away from Γ, VASP relaxed eleven defect structures with PBEsol, and then, with r²SCAN, the best at each charge that the defect held. A relaxation stops, often at its first step in the second functional, once it is predicted to gain under 4 meV more in the first or 8 meV in the second, and that gain is counted. One that runs out of steps may have up to 50 meV left. The size correction (after Kumagai and Oba) uses a static permittivity of 6.4 to 7.3 by axis.", "Only its likeliest places were calculated, so a lower one may have been missed. Only the nearest neighbours are listed, so longer bonds may be left out. HSE06 often makes so wide a gap too narrow, by a few tenths of an eV or, in the widest, by over 2 eV, so levels may lie further from one edge or both than is given, and one just inside the true gap may be missed. The edges' error also passes into the formation energies of charged states, and of those with a shallow or localised carrier.", "The remaining notes are on the crystal's structure and ground state.", "The gap in r²SCAN is typically 20 to 30% too narrow, by our tests."], "caution": "Some of these results are doubtful; see the notes after them.", "structure": {"cell": {"a": 5.923, "c": 9.948}, "sites": [["K", "4f", 0.32, 0.32, 0], ["Na", "4d", 0, 0.5, 0.25], ["Na", "4e", 0, 0, 0.2256], ["Be", "4g", 0.1873, 0.8127, 0], ["O", "2a", 0, 0, 0], ["O", "8j", 0.2257, 0.2257, 0.3619]], "relaxed_in": "r²SCAN", "starting_structure": "a calculated one from the Materials Project"}, "values": {"host_band_gap_eV": 4.14, "stable_charges": null, "transition_levels": [{"charges": "+1/0", "above_valence_band_eV": null, "below_conduction_band_eV": null}, {"charges": "0/-1", "above_valence_band_eV": null, "below_conduction_band_eV": null}], "formation_energy_with_fermi_level_at_valence_band_top_eV": {"+1": -1.15, "0": null, "-1": 4.77}, "formation_energy_with_fermi_level_in_mid_gap_eV": null, "growth_for_these_energies": {"favours_the_defect": "most", "chemical_potentials_from_elements_at_0_K_eV": {"H": -0.71}, "in_equilibrium_with": ["H₂ gas at 1000 K and 1 bar"]}, "unpaired_electrons": {"+1": 0, "0": 1, "-1": 0}}, "ground_state": {"method": "r²SCAN", "program": "our DFT code", "energy_above_hull_meV_per_atom": 0, "magnetic_order": "none"}, "notes_on_the_results": {"notes": ["Aligned by the mean electrostatic potential, HSE06's valence-band top lies 0.80 eV below r²SCAN's, and its conduction-band bottom 0.18 eV above r²SCAN's, whose gap is 3.17 eV with the supercell's settings. Unless it is said below, a deep level stays put while those edges move, so its depth changes by that edge's shift.", "At a charge of +1, it has 1 O at 0.97 Å. At a charge of −1, it has 2 Be at 1.71 to 2.35 Å, 2 Na at 2.24 Å and 2 K at 2.33 to 2.37 Å. At a charge of 0 the defect has the localised electron. 41% of its orbital is on one O, with 18% on one H and 7% on one K nearby. The O's bond to H, of 0.97 Å, lengthens by 0.27 Å, its bond to Be, of 1.65 Å, shortens by 0.07 Å, its 4 bonds to Na, of 2.40 to 2.90 Å, change by between −0.35 and +0.61 Å, and its 2 bonds to K, of 2.78 Å, change by between −0.22 and +0.03 Å. The O moves 0.51 Å relative to those neighbours.", "The following capture's numbers are only for information, and aren't settled, since the energy of one of its two charges isn't. At a charge of 0 the defect can capture a hole from the valence-band top, which frees 2.93 eV. The atoms then move, by 3.6 amu^½ Å in mass-weighted distance, and give 2.08 eV to phonons, so the emission peaks at 0.86 eV. Of that relaxation, 0.37 eV is the correction for the cell's size, mostly for the ions' polarisation beyond it. The motion and its forces are only those within the cell. By the forces that set off that motion, the phonons' mean energy is 189 meV, and so the Huang–Rhys factor is 11. That makes the band 1.48 eV wide at half its height in the cold, and 1.48 eV at 300 K. The two states' parabolas cross 0.09 eV up, which is the classical barrier to capture without light. Any error in HSE06's gap passes into these energies.", "At a charge of 0 the electron is loosely trapped. In our tests such ones came out up to 1.1 eV deeper than in HSE06, so that charge's energy and levels aren't settled. That charge may be the lowest in mid-gap, so the energy there isn't settled.", "These numbers aren't settled, and are only for information. The charges that came out stable are +1, 0 and −1. With the Fermi level at the valence-band top, the formation energy came out at 1.78 eV at a charge of 0. A localised carrier's energy is from an orbital of the distorted cell without it, and moves with its band edge from r²SCAN to HSE06. Counted from the valence-band top, the runs put the level (+1/0) at 2.93 eV and the level (0/−1) at 2.99 eV. In mid-gap the formation energy came out at 0.92 eV.", "H₂ is taken as no richer than at 1000 K and 1 bar, and all else is at 0 K. Steam and hydrogen's other gaseous compounds are counted only as solids at 0 K, so in a crystal that hydrogen reduces easily the true formation energy is higher. With the Fermi level less than 1.15 eV above the valence-band top its energy is below zero, so it would form until it had pushed the Fermi level back."], "on_the_method": {"known_error": "This sort of defect wasn't checked systematically, but donors' levels deeper than 0.1 eV were 0.4 eV from measured ones on average, and anion vacancies' 0.6 eV; formation energies were 0.5 eV off for Schottky and Frenkel pairs, nearly all in halides, and a like calculation of neutral oxygen vacancies was 0.8 eV off."}}, "run_times": {"this_property": ["Our DFT code, r²SCAN single point (26 atoms, 36 k-points): 16 s on 4 vCPUs (Intel Xeon).", "Our DFT code, HSE06 single point with band energies (26 atoms, 18 k-points, bands at 1 k-point): 33 s on 16 vCPUs (AMD EPYC).", "Our DFT code, r²SCAN single point with band energies (26 atoms, 75 k-points, bands at 4 k-points): 12 s on 4 vCPUs (Intel Xeon).", "Our DFT code, r²SCAN DFPT Γ-point phonons, permittivity and Born charges with their ground state (26 atoms, 36 k-points, further k-points of its own for the field's response): 37 s on 16 vCPUs (AMD EPYC).", "pydefect, finite-size charge corrections, 19 runs: 2 to 5 s each on 4 vCPUs, summing to 54 s.", "Its runs, timed or not, include those on the perfect crystal, and any on an element, but not those behind its hull of competing phases."]}}